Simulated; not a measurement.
{"formula": "WRu7", "space_group": "P-6m2", "property": "core-level shift in X-ray photoemission", "of": {"line": "Ru 3d", "reference": "ruthenium, in space group 194"}, "method": {"name": "r²SCAN without spin–orbit coupling, with a core electron lifted to the Fermi level on one atom in a supercell of 48 atoms, and the valence electrons relaxed (ΔSCF). Our own script subtracts the reference crystal's result", "program": "VASP 6.6.1", "known_error": "In our tests on 43 lines of metals it missed the measured shifts by 0.3 eV on average, and Pd's and Pt's in intermetallics were about 0.6 too high."}, "notes": ["The sites of Ru are numbered as the structure lists them, and a value without a site is the mean over its atoms.", "A positive shift is a higher binding energy than the reference's. The initial-state part is from the level's depth in the ground state, and the screening part is positive where the hole is screened less well than in the reference. Satellites, vibrations and surfaces are left out.", "The level's depth is from the crystal's own cell, and the screening part from two runs of the supercell with the same settings, with the hole and without. There the hole's atom is a species of its own, and the others may have softer PAW files.", "The reference was calculated at its measured structure."], "structure": {"cell": {"a": 5.44, "c": 4.299}, "sites": [["W", "1a", 0, 0, 0], ["Ru", "1d", "1/3", "2/3", 0.5], ["Ru", "3j", 0.4966, 0.5034, 0], ["Ru", "3k", 0.8309, 0.1691, 0.5]], "relaxed_in": "r²SCAN", "starting_structure": "an ordered model of a disordered alloy, made by putting other elements into a structure from the Materials Project or the Crystallography Open Database and relaxing it with the learned potential PET-OMat"}, "values": {"binding_energy_from_the_fermi_level_eV": 279.8, "binding_energy_shift_eV": -0.2, "initial_state_part_eV": -0.25, "screening_part_eV": 0.05, "binding_energy_from_the_fermi_level_by_site_eV": {"Ru1": 279.97, "Ru2": 279.78, "Ru3": 279.76}, "binding_energy_shift_by_site_eV": {"Ru1": -0.03, "Ru2": -0.22, "Ru3": -0.24}, "initial_state_part_by_site_eV": {"Ru1": -0.06, "Ru2": -0.27, "Ru3": -0.3}, "screening_part_by_site_eV": {"Ru1": 0.03, "Ru2": 0.05, "Ru3": 0.07}, "counted_from": "the Fermi level", "reference_counted_from": "the Fermi level"}, "ground_state": {"method": "r²SCAN", "program": "our DFT code", "energy_above_hull_meV_per_atom": 0, "magnetic_order": "none"}, "run_times": {"this_property": ["VASP, r²SCAN ground state with its core levels, 2 runs: 35 s (2 atoms, 9,216 k-points) and 1.8 min (8 atoms, 972 k-points) on 16 vCPUs (AMD EPYC).", "VASP, r²SCAN ΔSCF core-level binding energy from a ground state and a core-hole run, 4 runs (4×4×4 k-mesh): from 7.2 min (36 atoms) to 18 min (48 atoms) on 16 vCPUs, summing to 56 min.", "Together these used 16 vCPU-hours.", "Its runs, timed or not, include those on its reference."]}}